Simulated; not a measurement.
{"formula": "Mn3Al", "space_group": "Fm-3m", "property": "relaxed structure and formation energy", "method": {"name": "r²SCAN", "program": "dft", "known_error": "On magnetic metals in our tests, it missed measured formation enthalpies by 0.08 eV per atom and volumes by 2% on average. Its competing phases and elements may have used any of our builds. Put on one zero, their energies agreed within 0.13 meV per atom in nine of ten, but about one magnetic run in fifty ended in another state."}, "notes": ["A learned potential took the relaxation's first steps, and DFT finished it. No distortion of lower symmetry was looked for, except any that an order of spins or orbitals brings, so the crystal may be unstable against one.", "The hull is built from a list of measured and predicted phases of these elements, in the same method. Most of those were relaxed by a learned potential and then loosely by DFT, which in a few left the potential's cell as it was.", "In our tests the cohesive energies of 22 transition metals missed by 0.4 eV per atom on average, and a compound carries its elements' errors in proportion.", "The states at the Fermi level are averaged over about 0.1 eV.", "A label such as Mn1 counts that element's sites, in the structure's order.", "The formation energy is relative to antiferromagnetic δ-Mn (lower in r²SCAN than its usual form) and fcc Al.", "r²SCAN can give a metal moments that are too large, or that the real one lacks, and can choose the wrong order.", "r²SCAN's large moments on Mn made several metals' volumes over 5% too large in our tests."], "caution": "Some of these results are doubtful; see the notes after them.", "values": {"formation_energy_eV_per_atom": -0.16, "energy_above_hull_meV_per_atom": 26, "cohesive_energy_eV_per_atom": 3.48, "band_gap_eV": 0.0, "states_at_fermi_level_per_eV_per_atom": 0.7, "unenhanced_sommerfeld_coefficient_mJ_per_K2_per_mol_of_atoms": 1.65, "density_g_per_cm3": 5.42, "volume_Å3_per_atom": 14.7, "magnetic_order": "ferrimagnetic", "kind_of_order_is_decided_in_this_method": false, "net_moment_μB_per_formula_unit": 3.76, "dimensions_of_bonding": 3, "is_polar": false, "nearest_neighbours_Å": {"Mn–Al": 2.67, "Mn–Mn": 2.67}, "neighbours": {"Mn1": "8 Mn at 2.67 Å and 6 Al at 3.09 Å", "Mn2": "4 Al at 2.67 Å and 10 Mn (4 at 2.67 and 6 at 3.09 Å)", "Al": "14 Mn (8 at 2.67 and 6 at 3.09 Å)"}, "lowest_mixture_of_other_formulas": [{"formula": "MnAl", "space_group": "P4/mmm", "share_of_atoms": 0.5, "formation_energy_eV_per_atom": -0.324, "structure_is_from": "the Materials Project"}, {"formula": "Mn", "share_of_atoms": 0.5}], "energy_above_that_mixture_meV_per_atom": 2}, "structure": {"cell": {"a": 6.173}, "sites": [["Mn", "4a", 0, 0, 0], ["Mn", "8c", 0.25, 0.25, 0.25], ["Al", "4b", 0.5, 0.5, 0.5]], "relaxed_in": "r²SCAN", "before_relaxation": {"source": "a calculated one from the Materials Project", "space_group": "Fm-3m", "cell": {"a": 5.716}, "sites": [["Mn", "4a", 0, 0, 0], ["Mn", "8c", 0.25, 0.25, 0.25], ["Al", "4b", 0.5, 0.5, 0.5]]}}, "notes_on_the_results": {"notes": ["The crystal lies 26 meV per atom above another structure of this formula, one from our own calculations in space group I4/mmm. That structure has a formation energy of −0.186 eV per atom and 13.4 Å³ per atom, and is listed with 4 atoms in its primitive cell. On its own mesh of k-points, that structure's gap is zero in r²SCAN.", "The magnetic order is undecided, since the lowest states are too close to rank with confidence."]}, "run_times": {"relaxation_and_ground_state": ["The learned potential PET-OMat, first guess at the structure, which DFT may not use (4 atoms): 9 s on 4 vCPUs (AMD EPYC).", "r²SCAN single point, 27 runs (spin-polarised): from 4 s (4 atoms, 8×8×8 k-mesh, light settings) to 14 s (8 atoms, 432 k-points, light settings) on 4 vCPUs (AMD EPYC), summing to 3.3 min.", "r²SCAN single point (8 atoms, 2,048 k-points, spin-polarised): 16 s on 16 vCPUs (AMD EPYC).", "r²SCAN relaxation, 3 runs (4 atoms, 9×9×9 k-mesh, spin-polarised): from 7 s (2 steps) to 10 s (8 steps) on 4 vCPUs (AMD EPYC), summing to 27 s.", "r²SCAN relaxation, 5 runs (spin-polarised): from 8 s (4 atoms, 16×16×16 k-mesh, 5 steps) to 18 s (8 atoms, 392 k-points, 12 steps) on 16 vCPUs (AMD EPYC), summing to 56 s.", "r²SCAN single point with band energies (4 atoms, 16×16×16 k-mesh, bands at 132 k-points, spin-polarised): 14 s on 4 vCPUs (AMD EPYC).", "Together these used 36 vCPU-minutes."]}}